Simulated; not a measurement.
{"formula": "LaCu3Zn2", "space_group": "Cmcm", "property": "plasma frequency and Fermi velocity", "method": {"name": "r²SCAN", "program": "The DFT code and BoltzTraP2 26.3.1", "known_error": "In our tests on 28 metals, its plasma frequencies missed the measured ones by 13% in the median and were mostly too high, most of all in the magnets Fe and FeSn, at 1.7 and 2.6 times the measured."}, "notes": ["BoltzTraP2 interpolated the bands from 3287 irreducible k-points. The sums over the Fermi surface are at 300 K, without spin–orbit coupling. The plasma frequency is Drude's, unscreened. All electrons are taken to have one mean free path λ, which isn't calculated. Correlations that make electrons heavier are left out."], "caution": "The crystal's structure or ground state is in some doubt; see the notes after the results.", "structure": {"cell": {"a": 9.732, "b": 8.201, "c": 5.062}, "sites": [["La", "4c", 0, 0.1908, 0.25], ["Cu", "4c", 0, 0.5688, 0.25], ["Cu", "8g", 0.1836, 0.7702, 0.25], ["Zn", "8e", 0.283, 0, 0]], "relaxed_in": "r²SCAN", "starting_structure": "a calculated one from the Alexandria database"}, "values": {"plasma_frequency_eV": 3.57, "rms_fermi_velocity_1e5_m_per_s": 4.78, "resistivity_times_mean_free_path_1e-16_ohm_m2": 20.2, "lowest_plasma_frequency_eV": 3.15, "highest_plasma_frequency_eV": 3.85, "resistivity_times_mean_free_path_along_best_axis_1e-16_ohm_m2": 17.7, "resistivity_times_mean_free_path_along_worst_axis_1e-16_ohm_m2": 24.3}, "ground_state": {"method": "r²SCAN", "program": "dft", "energy_above_hull_meV_per_atom": 14, "magnetic_order": "none"}, "notes_on_the_results": {"notes": ["The plasma frequency is 3.85 eV along c, 3.68 along b and 3.15 along a, with a root mean square of 3.57. On their own k-mesh, these sums have 0.36 states per eV and atom at the Fermi level.", "The resistivity times λ is 17.7 × 10⁻¹⁶ Ω m² along c, 19.5 along b and 24.3 along a, with a harmonic mean of 20.2.", "The remaining notes are on the crystal's structure and ground state.", "Another structure of this formula, one built by analogy with a form of LaCu₃Al₂, in space group Cmmm, lies 14 meV per atom below the crystal."]}, "run_times": {"this_property": ["r²SCAN single point with band energies, 13 runs (12 atoms, 216 k-points): from 9 s (bands at 185 k-points) to 54 s (bands at 608 k-points) on 16 vCPUs, summing to 5.0 min.", "BoltzTraP2, band interpolation and Boltzmann transport, 4 runs (12 atoms): from 4 s (5 bands, 75 irreducible k-points) to 12 s (6 bands, 1,215 irreducible k-points) on 4 vCPUs (AMD EPYC), summing to 29 s.", "BoltzTraP2, band interpolation and Boltzmann transport (12 atoms, 6 bands, 3,287 irreducible k-points): 41 s on 32 vCPUs (AMD EPYC).", "Together these used 1.7 vCPU-hours."]}}